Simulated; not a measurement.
{"formula": "Sr3GeAs4", "space_group": "Pnma", "property": "refractive index and optical absorption", "method": {"name": "r²SCAN+rVV10 by independent particles, moved to HSE06's gap, without excitons, local fields, phonons or spin–orbit coupling", "program": "dft", "known_error": "In our tests on 54 crystals with direct gaps over 1.2 eV, it missed the refractive index measured below the gap by 3% on average, while Abbe numbers were about a quarter too high, and absorption near the edge was often only half the measured."}, "notes": ["Local fields, which are strong in a molecule or a molecular ion, would lower the index most along its bonds, and can halve the birefringence.", "The onsets share the error of HSE06's gap. In our tests on 150 semiconductors to which it gave 1 to 4 eV, HSE06 missed the measured gap by 0.3 eV on average, and was up to about 1 eV too narrow in ionic ones.", "Coordinates of k are in the reciprocal axes of the conventional cell."], "caution": "The crystal's structure or ground state is in some doubt; see the notes after the results.", "structure": {"cell": {"a": 8.367, "b": 10.626, "c": 9.781}, "sites": [["Sr", "4c", 0.1572, 0.25, 0.0889], ["Sr", "8d", 0.0402, 0.5516, 0.3124], ["Ge", "4c", 0.2675, 0.25, 0.5481], ["As", "4c", 0.0343, 0.25, 0.4007], ["As", "4c", 0.1989, 0.25, 0.7827], ["As", "8d", 0.1348, 0.5418, 0.9633]], "relaxed_in": "r²SCAN+rVV10", "starting_structure": "a calculated one from the Alexandria database"}, "values": {"refractive_index_at_long_wavelengths": 3.5, "electronic_permittivity": 12.3, "refractive_index_at_589_nm": 4.02, "refractive_index_at_589_nm_by_polarisation": {"along a": 4.27, "along b": 3.72, "along c": 4.1}, "birefringence_at_long_wavelengths": 0.653, "birefringence_at_589_nm": 0.55, "abbe_number": null, "onset_of_direct_absorption_at_1_per_μm_eV": 1.23, "onset_above_band_gap_eV": 0.04, "onset_of_direct_absorption_at_10_per_μm_eV": 1.49, "direct_absorption_at_589_nm_per_μm": 25, "efficiency_of_an_ideal_solar_cell_0.5_μm_thick_by_direct_absorption_percent": 31.8}, "ground_state": {"method": "r²SCAN+rVV10", "program": "dft", "energy_above_hull_meV_per_atom": 66, "magnetic_order": "none"}, "notes_on_the_results": {"notes": ["Every transition is moved up by 0.32 eV, which makes the least direct gap 1.23 eV, as in HSE06. The band gap in HSE06 is 1.19 eV, and without phonons nothing is absorbed between the two.", "The transition across r²SCAN+rVV10's least direct gap, at a point near k = (0.3, 0, 0), is allowed: its Kane energy 2|p|²/m is 2.47 eV, as a mean over polarisations (0.00 along a, 7.4 along b and 0.00 along c).", "Some polarisation reaches 1 per μm at 1.23 eV, and at 1.63 eV all of them do, a spread of 0.40 eV. By axis, it is first reached at 1.63 eV along a, 1.23 eV along b and 1.51 eV along c.", "Up to 8 eV, the mean ε₂, smoothed by 0.1 eV, has a peak of 14 at 3.2 eV.", "Light of 589 nm lies above the direct gap, so the index there is the real part of a complex one, which we haven't tested and which can change fast with the wavelength. The mean index doesn't rise from 656 nm to 486, where it is 3.93 and 3.60, so it has no Abbe number.", "Sunlight (AM1.5G) offers 40.5 mA/cm² above the band gap of 1.19 eV, of which a film 500 nm thick on a mirror, with no reflection at its front, absorbs 38.6. With only the radiative loss of a perfect absorber with that gap, a film's efficiency would be 31.8%.", "The remaining notes are on the crystal's structure and ground state.", "At its size, the gap in r²SCAN+rVV10 is typically 20 to 40% too narrow, by our tests, and can be under half the real one."]}, "run_times": {"this_property": ["HSE06 single point with band energies (32 atoms, 12 k-points, bands at 9 k-points): 47 s on 32 vCPUs (Intel Xeon).", "r²SCAN+rVV10 single point with independent-particle optics (32 atoms, 54 k-points, 423 bands, k·p interpolation between the k-points): 97 s on 16 vCPUs (AMD EPYC).", "r²SCAN+rVV10 single point with independent-particle optics (32 atoms, 54 k-points, 1 k-point for the optics, 109 empty bands): 35 s on 16 vCPUs (AMD EPYC).", "Together these used 60 vCPU-minutes."]}}